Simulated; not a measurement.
{"formula": "Ta2Ru3Rh3", "space_group": "Pmmm", "property": "plasma frequency and Fermi velocity", "method": {"name": "r²SCAN", "program": "The DFT code and BoltzTraP2 26.3.1", "known_error": "In our tests on 28 metals, its plasma frequencies missed the measured ones by 13% in the median and were mostly too high, most of all in the magnets Fe and FeSn, at 1.7 and 2.6 times the measured."}, "notes": ["BoltzTraP2 interpolated the bands from 1956 irreducible k-points. The sums over the Fermi surface are at 300 K, without spin–orbit coupling. The plasma frequency is Drude's, unscreened. All electrons are taken to have one mean free path λ, which isn't calculated. Correlations that make electrons heavier are left out.", "These are the figures of the magnetic order that is given, and can change much with that order."], "caution": "The crystal's structure or ground state is in some doubt; see the notes after the results.", "values": {"plasma_frequency_eV": 5.77, "rms_fermi_velocity_1e5_m_per_s": 4.5, "resistivity_times_mean_free_path_1e-16_ohm_m2": 7.46, "lowest_plasma_frequency_eV": 4.89, "highest_plasma_frequency_eV": 6.29, "resistivity_times_mean_free_path_along_best_axis_1e-16_ohm_m2": 6.42, "resistivity_times_mean_free_path_along_worst_axis_1e-16_ohm_m2": 10.2, "spin_polarisation_of_current_percent": -2}, "structure": {"cell": {"a": 3.862, "b": 3.872, "c": 7.734}, "sites": [["Ta", "2q", 0, 0, 0.2491], ["Ru", "1b", 0.5, 0, 0], ["Ru", "1d", 0.5, 0, 0.5], ["Ru", "1e", 0, 0.5, 0], ["Rh", "1g", 0, 0.5, 0.5], ["Rh", "2t", 0.5, 0.5, 0.251]], "relaxed_in": "r²SCAN", "starting_structure": "a calculated one from the Alexandria database"}, "ground_state": {"method": "r²SCAN", "program": "dft", "energy_above_hull_meV_per_atom": 27, "magnetic_order": "ferromagnetic", "kind_of_order_is_decided_in_this_method": false}, "notes_on_the_results": {"notes": ["The plasma frequency is 6.29 eV along b, 6.03 along a and 4.89 along c, with a root mean square of 5.77.", "The resistivity times λ is 6.42 × 10⁻¹⁶ Ω m² along b, 6.74 along a and 10.2 along c, with a harmonic mean of 7.46.", "The mean plasma frequency is 4.03 eV for the majority spin and 4.12 eV for the minority spin, which add in squares. In these sums the two spins have 0.45 and 0.46 states per eV and atom, with root-mean-square velocities of 4.48 and 4.52 × 10⁵ m/s. With one relaxation time, the current's spin polarisation is 2%, in favour of the minority spin.", "The remaining notes are on the crystal's structure and ground state.", "The magnetic order is undecided, since the lowest states are too close to rank with confidence. DFT often gives a metal weak moments that the real one lacks, so this one's may not be real."]}, "run_times": {"this_property": ["r²SCAN single point with band energies, 11 runs (8 atoms, 800 k-points, spin-polarised): from 20 s (bands at 117 k-points) to 33 s (bands at 320 k-points) on 16 vCPUs (AMD EPYC), summing to 4.9 min.", "BoltzTraP2, band interpolation and Boltzmann transport, 4 runs (8 atoms): from 11 s (21 bands, 117 irreducible k-points) to 37 s (22 bands, 1,956 irreducible k-points) on 4 vCPUs (AMD EPYC), summing to 84 s.", "Together these used 83 vCPU-minutes."]}}